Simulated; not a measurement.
{"material": "amorphous Zn₇₆Ga₂₄ oxide", "nominal_atomic_percent": {"Ga": 11.32, "O": 52.83, "Zn": 35.85}, "how_its_cells_were_made": "The learned potential PET-MAD-S 1.6 cooled 6 melts of about 102 atoms (starting temperature 2900 to 3300 K) at 63 to 73 K/ps, with its pressure corrected to DFT's, to 45% of their starting temperature, and then to 300 K in a few ps. VASP, in r²SCAN+rVV10 without spin, then relaxed each glass's atoms and volume at 0 K. Springs kept the hot anions from pairing. So fast a quench leaves more disorder than a real glass has, and the composition may really crystallise or unmix.", "cell": "Number 5 of 6. One cell's values scatter about the glass's.", "atoms_in_the_cell": {"Ga": 12, "O": 55, "Zn": 37}, "structure": {"method": "A learned potential's quench, last relaxed in r²SCAN+rVV10 by our DFT code.", "cubic_cell_side_angstrom": 10.883, "positions_angstrom": {"Ga": [[2.72, 10.15, 4.11], [1.15, 0.67, 8.12], [1.18, 1.53, 2.64], [7.3, 1.1, 8.11], [3.98, 0.64, 1.38], [4.59, 2.83, 7.97], [4.33, 3.82, 0.04], [0.0, 0.52, 5.49], [10.53, 7.75, 1.97], [9.37, 2.72, 1.55], [0.68, 7.97, 9.97], [2.22, 2.9, 6.32]], "O": [[9.9, 8.96, 9.55], [5.02, 4.04, 3.47], [0.05, 6.26, 9.82], [5.59, 1.32, 7.4], [2.48, 7.25, 10.83], [0.44, 10.28, 6.89], [5.3, 4.03, 6.67], [7.05, 0.03, 9.58], [4.67, 2.32, 1.06], [9.3, 0.48, 4.55], [0.32, 1.08, 9.68], [2.33, 4.54, 5.52], [8.85, 7.19, 1.28], [1.17, 0.34, 4.09], [7.62, 2.45, 0.96], [8.08, 2.76, 8.42], [0.52, 8.91, 0.8], [3.8, 9.86, 0.42], [6.54, 9.54, 4.67], [10.34, 5.76, 4.78], [0.55, 1.97, 6.63], [9.16, 3.61, 3.16], [9.12, 8.52, 6.25], [10.54, 3.56, 0.46], [4.54, 8.77, 8.45], [1.77, 8.86, 8.79], [2.14, 1.16, 1.13], [8.55, 0.21, 7.14], [6.54, 1.82, 3.98], [5.29, 5.22, 0.76], [9.77, 8.63, 3.39], [2.27, 8.66, 3.15], [1.33, 7.43, 5.7], [3.56, 1.91, 5.59], [5.83, 7.62, 2.55], [1.38, 3.21, 3.27], [5.9, 10.77, 1.64], [2.77, 3.17, 8.07], [7.44, 6.52, 4.5], [8.46, 3.5, 5.87], [0.32, 6.04, 1.91], [7.85, 5.91, 7.71], [8.79, 10.23, 0.98], [3.31, 9.69, 5.76], [5.43, 3.44, 9.49], [2.98, 5.81, 2.74], [6.6, 8.1, 10.59], [8.22, 5.13, 10.34], [2.94, 0.53, 8.25], [2.48, 4.12, 10.71], [10.37, 1.19, 1.94], [2.88, 6.02, 7.98], [3.89, 0.31, 3.22], [0.03, 4.59, 7.76], [4.34, 6.71, 5.06]], "Zn": [[0.81, 5.6, 6.26], [7.98, 7.02, 6.27], [6.06, 9.39, 9.21], [1.73, 4.77, 8.9], [0.12, 4.65, 3.32], [7.34, 3.43, 10.12], [9.77, 3.1, 7.29], [8.36, 2.2, 4.45], [2.03, 8.76, 6.89], [1.23, 2.49, 10.81], [2.1, 5.68, 1.03], [9.64, 9.58, 7.81], [4.1, 0.28, 6.65], [5.63, 7.91, 4.62], [2.51, 8.67, 1.28], [7.15, 4.2, 7.2], [3.46, 7.35, 9.14], [6.71, 6.2, 10.81], [8.06, 10.09, 5.57], [4.96, 5.86, 2.64], [2.63, 7.07, 4.21], [7.31, 0.54, 0.54], [5.51, 8.92, 1.18], [3.95, 5.53, 6.48], [9.45, 5.67, 8.71], [10.47, 10.64, 0.01], [5.81, 0.04, 3.6], [8.57, 4.96, 4.56], [3.3, 9.99, 9.44], [10.45, 7.77, 4.99], [5.22, 2.85, 5.05], [3.06, 4.06, 3.65], [6.07, 2.83, 2.31], [9.9, 5.42, 0.47], [8.46, 8.6, 10.81], [7.79, 7.49, 2.87], [9.51, 10.48, 2.78]]}}, "density": {"method": "The volume that VASP's r²SCAN+rVV10 gave after the learned potential's quench.", "known_error": "It was 4% from the measured density (root mean square) in 45 oxide glasses and dense films.", "g_per_cm3": 5.33}, "thermal_conductivity": {"method": "Calculated by the harmonic theory of Allen and Feldman, in r²SCAN+rVV10 without spin, by our plane-wave PAW DFT code. That relaxed the cell's atoms again at its volume, to 0.003 eV/Å, and found its force constants by perturbation theory, at 500 eV and Γ. They were interpolated to 4×4×4 wavevectors, with the long-ranged forces of the Born charges. A mode's diffusivity sums its couplings to the others by the heat flux, and we gave that sum's delta function a Gaussian's standard deviation of 0.91 meV, which is four spacings of the lower half of the modes. The modes have Bose–Einstein statistics, and the structure is frozen at every temperature. Anharmonicity, the long free paths of sound waves, any electrons' heat and a film's interfaces are left out.", "known_error": "It usually reads low, and it failed its check on films. For about 55 bulk oxide glasses at room temperature, it gave a median 0.8 of the measured value, and 0.65 to 1.1 for eight in ten. About a quarter of those were measured as diffusivities, which we multiplied by our own heat capacities. For 19 oxide and nitride films the median was 0.8 too, but that range was 0.5 to 1.6, and it predicted the changes between one laboratory's films no better than assuming none. In–Zn and In–Ga–Zn oxides read 0.45 to 0.75, and no oxide of Hf or Zr could be checked. Other temperatures are nearly unchecked, and the cold values can be much lower still, as Si₃N₄'s was at 100 K.", "cautions": ["Some of these results are doubtful; see the notes after them."], "at_300_k_w_per_m_k": 0.741, "along_x_y_and_z_at_300_k_w_per_m_k": [0.682, 0.775, 0.765], "by_temperature_w_per_m_k": {"100 K": 0.462, "150 K": 0.578, "200 K": 0.654, "250 K": 0.705, "300 K": 0.741, "400 K": 0.784, "500 K": 0.807, "600 K": 0.821}, "notes_on_the_results": {"cautions": ["In this cell, the Bragg reflections are near or over our limit for a glass, so there may be some crystalline order."]}}, "dielectric_response": {"method": "Perturbation theory in r²SCAN+rVV10 by our DFT code, on a shifted 2×2×2 mesh, with the ions' part from the harmonic modes at Γ. One soft mode can dominate that part in a cell.", "known_error": "These weren't themselves checked against measurements. In 356 oxide cells both constants were a median 2% above those of a method in VASP, whose static constant erred by about 25% against measured oxides. That one was 1.6 to 1.8 times too high for five of nine films with much La or Zr, and only 0.4 to 0.6 of the four highest measured constants, those of Nb₂O₅, SrTa₂O₆, LaLuO₃ and a bismuth borate.", "electronic_dielectric_constant": 3.98, "static_dielectric_constant": 12.4, "mean_born_charges_e": {"Ga": 2.81, "O": -2.0, "Zn": 2.06}}, "run_times": ["r²SCAN+rVV10 relaxation, perturbation theory with a field and Allen–Feldman sums in our DFT code (104 atoms): 729 s on 16 vCPUs (AMD EPYC)."]}